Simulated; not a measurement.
{"formula": "HfPtGe", "space_group": "F-43m", "property": "refractive index and optical absorption", "method": {"name": "r²SCAN by independent particles, moved to HSE06's gap, without excitons, local fields, phonons or spin–orbit coupling", "program": "dft", "known_error": "In our tests on 54 crystals with direct gaps over 1.2 eV, it missed the refractive index measured below the gap by 3% on average, while Abbe numbers were about a quarter too high, and absorption near the edge was often only half the measured."}, "notes": ["The onsets share the error of HSE06's gap. In our tests on nine compounds of Pd, Pt or Ir without moments, none an oxide, fluoride or chloride, HSE06 missed the measured gap by 0.3 eV on average, either way.", "The remaining notes are on the crystal's structure and ground state.", "In an intermetallic compound, boride, carbide or silicide of a transition metal, the gap in r²SCAN can be too wide as well as too narrow.", "With spin–orbit coupling a gap in r²SCAN is usually too narrow, so it needn't be nearer the real one than the gap without."], "caution": "Some of these results are doubtful; see the notes after them.", "structure": {"cell": {"a": 6.137}, "sites": [["Hf", "4a", 0, 0, 0], ["Pt", "4c", 0.25, 0.25, 0.25], ["Ge", "4b", 0.5, 0.5, 0.5]], "relaxed_in": "r²SCAN", "starting_structure": "a calculated one from the Alexandria database"}, "values": {"refractive_index_at_long_wavelengths": 3.77, "electronic_permittivity": 14.2, "refractive_index_at_589_nm": 4.61, "abbe_number": null, "onset_of_direct_absorption_at_1_per_μm_eV": 2.0, "onset_above_band_gap_eV": 0.5, "onset_of_direct_absorption_at_10_per_μm_eV": 2.42, "direct_absorption_at_589_nm_per_μm": 3.8, "efficiency_of_an_ideal_solar_cell_0.5_μm_thick_by_direct_absorption_percent": 15.8}, "ground_state": {"method": "r²SCAN", "program": "dft", "energy_above_hull_meV_per_atom": 0, "magnetic_order": "none"}, "notes_on_the_results": {"notes": ["Every transition is moved up by 0.42 eV, which makes the least direct gap 1.98 eV, as in HSE06. The band gap in HSE06 is 1.50 eV, and without phonons nothing is absorbed between the two.", "The transition across r²SCAN's least direct gap, at Γ, is allowed: its Kane energy 2|p|²/m is 5.72 eV, as a mean over polarisations. That is summed over the 3 transitions within about 0.03 eV of the lowest.", "Up to 9 eV, the mean ε₂, smoothed, has peaks of 31 at 3.3 eV, 25 at 4.0 eV, 14 at 5.6 eV and 13 at 6.7 eV.", "Light of 589 nm lies above the direct gap, so the index there is the real part of a complex one, which we haven't tested and which can change fast with the wavelength. The index rises by 0.5676 from 656 to 486 nm, for an Abbe number of 6.4, which doesn't count, since the crystal absorbs at or near those wavelengths.", "Sunlight (AM1.5G) offers 28.9 mA/cm² above the band gap of 1.50 eV, of which a film 500 nm thick on a mirror, with no reflection at its front, absorbs 14.5 by direct transitions. With only the radiative loss of a perfect absorber with that gap, a film's efficiency would be 15.8%. With so indirect a gap a real film also absorbs with a phonon's help, as silicon does, and could be far more efficient.", "Spin–orbit coupling, which is left out, narrows the least direct gap by 0.16 eV, and may move the onsets by as much. The absorption at 589 nm could then be much stronger."]}, "run_times": {"this_property": ["HSE06 single point (3 atoms, 6×6×6 k-mesh): 10 s on 16 vCPUs (AMD EPYC).", "r²SCAN single point with independent-particle optics, 2 runs (3 atoms, 7×7×7 k-mesh): 5 s (1 k-point for the optics, 16 empty bands) and 13 s (23 empty bands) on 4 vCPUs (AMD EPYC).", "Together these used 3.9 vCPU-minutes."]}}